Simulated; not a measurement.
{"formula": "NiPt4", "space_group": "I4/m", "property": "surface energy and work function", "of": {"face": "(1 2 1)", "termination": "NiPt4, with NiPt4 at 2.24 Å beneath it as cut"}, "method": {"name": "r²SCAN on a slab", "program": "dft", "known_error": "In our r²SCAN tests on four faces of Fe and Ni, work functions were 0.25 to 1.0 eV too low, and Fe's mean surface energy matched measurement; other magnets' are untested."}, "notes": ["The slab was started in the crystal's magnetic order, and no other was tried at the face.", "The surface stress is rough: in our test on one face of a metal, it went from 0.8 to 1.9 N/m with the mesh and the thickness.", "The moments are sizes, for each element's outermost atoms, however deep those lie. Each is within a sphere whose radius is about 0.4 of its atom's shortest bond, so a change in that bond at the face changes the value by that alone.", "The cut breaks 27.7 Pt–Pt (2.71 to 2.78 Å) and 18.5 Ni–Pt (2.72 to 2.74 Å) bonds per nm², for the two new faces together.", "The slab is bare and stoichiometric. A learned potential (PET-OMat) chose its cut and starting positions, from which r²SCAN relaxed it. A reconstruction may have been missed, and no other thickness was tried.", "The values leave out spin–orbit coupling.", "The remaining notes are on the crystal's structure and ground state.", "r²SCAN can give a metal moments that are too large, or that the real one lacks, and can choose the wrong order."], "values": {"surface_energy_J_per_m2": 1.67, "work_function_eV": 5.46, "tensile_surface_stress_averaged_over_directions_N_per_m": 4.0, "outer_atoms_move_out_from_slab_middle_A": {"Pt": 0.0, "Ni": -0.04}, "moment_within_spheres_of_topmost_atoms_μB": {"Pt": 0.27, "Ni": 1.21}, "their_moment_within_spheres_in_the_crystal_μB": {"Pt": 0.39, "Ni": 1.05}}, "structure": {"cell": {"a": 6.119, "c": 3.883}, "sites": [["Ni", "2a", 0, 0, 0], ["Pt", "8h", 0.2023, 0.3963, 0]], "relaxed_in": "r²SCAN", "starting_structure": "a calculated one from the Alexandria database", "slab": {"atoms": 25, "thickness_A": 11.2, "surface_cell": {"a": 4.74, "b": 7.26, "gamma": 70.8}}}, "ground_state": {"method": "r²SCAN", "program": "dft", "energy_above_hull_meV_per_atom": 33, "magnetic_order": "ferromagnetic"}, "run_times": {"this_property": ["The learned potential PET-OMat, first guess at the structure, which DFT may not use (5 atoms): 11 s on 4 vCPUs (Intel Xeon).", "The learned potential PET-OMat, screening and relaxations of candidate slabs, 3 runs (at most 96 atoms): from 30 s (1 face) to 2.3 min (15 faces) on 16 vCPUs (AMD EPYC), summing to 3.3 min.", "r²SCAN relaxation in a fixed cell (25 atoms, 40 k-points, spin-polarised, cell with vacuum, 5 steps): 6 s on one H100 GPU.", "r²SCAN relaxation in a fixed cell (20 atoms, 64 k-points, spin-polarised, cell with vacuum, 5 steps): 2.6 min on 16 vCPUs (AMD EPYC).", "r²SCAN single point (25 atoms, 96 k-points, spin-polarised, cell with vacuum): 8 s on one H100 GPU.", "r²SCAN single point, 2 runs (5 atoms, spin-polarised): 3.2 min (2,784 k-points) and 4.0 min (2,880 k-points) on 4 vCPUs.", "r²SCAN single point (20 atoms, 144 k-points, spin-polarised, cell with vacuum): 3.9 min on 16 vCPUs (Intel Xeon 6975P-C).", "r²SCAN relaxation in a fixed cell, 3 runs (spin-polarised, cell with vacuum): from 76 s (15 atoms, 100 k-points, 5 steps) to 4.7 min (40 atoms, 32 k-points, 6 steps) on 16 vCPUs (Intel Xeon), summing to 11 min.", "r²SCAN single point, 6 runs (spin-polarised): from 90 s (15 atoms, 196 k-points, cell with vacuum) to 6.0 min (40 atoms, 72 k-points, cell with vacuum) on 16 vCPUs (Intel Xeon), summing to 20 min.", "Together these used 11 vCPU-hours and 14 s of an H100.", "These runs were for 5 cuts of its faces together."]}}